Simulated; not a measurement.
{"formula": "C6H4Ag2N4", "space_group": "P2_1/c", "property": "relaxed structure and formation energy", "method": {"name": "r²SCAN+rVV10", "program": "dft", "known_error": "On molecular and organic crystals with hydrogen in our tests, none with a Hubbard U, it put 14 formation energies 0.1 eV per atom below their measured enthalpies, and made volumes 5% too small, on average. Its competing phases and elements may have used one too. Put on one zero, their energies agreed within 0.13 meV per atom in nine of ten, but about one magnetic run in fifty ended in another state."}, "notes": ["The hull is built from a list of measured and predicted phases of these elements, in the same method. Most of those were relaxed by a learned potential and then loosely by DFT, which in a few left the potential's cell as it was.", "In our tests the cohesive energies of 22 transition metals missed by 0.4 eV per atom on average, and a compound carries its elements' errors in proportion.", "The formation energy leaves out zero-point energy, which matters with so much hydrogen.", "An organic compound can lie far above the hull and still keep, since its bonds change only over high barriers.", "The groups are judged by their atoms' distances, and leave out bonds to metals.", "A label such as C1 counts that element's sites, in the structure's order.", "The formation energy is relative to fcc Ag, graphite, N₂ molecules and H₂ molecules.", "Our list of phases has no other structure of this formula, so none was compared.", "The gap in r²SCAN+rVV10 is typically 20 to 30% too narrow, by our tests."], "structure": {"cell": {"a": 9.219, "b": 5.919, "c": 6.381, "beta": 95.72}, "sites": [["Ag", "4e", 0.0027, 0.1963, 0.1777], ["C", "4e", 0.3305, 0.6938, 0.9821], ["C", "4e", 0.3353, 0.15, 0.3497], ["C", "4e", 0.424, 0.5106, 0.9605], ["N", "4e", 0.197, 0.6445, 0.8921], ["N", "4e", 0.2001, 0.0671, 0.3085], ["H", "4e", 0.3526, 0.6448, 0.5572], ["H", "4e", 0.3611, 0.1823, 0.7984]], "relaxed_in": "r²SCAN+rVV10", "before_relaxation": {"source": "a measured one from the Crystallography Open Database", "space_group": "P2_1/c", "cell": {"a": 9.121, "b": 6.146, "c": 6.629, "beta": 95.23}, "sites": [["Ag", "4e", 0.01, 0.216, 0.177], ["C", "4e", 0.335, 0.6863, 0.9914], ["C", "4e", 0.3382, 0.1413, 0.3579], ["C", "4e", 0.4217, 0.5108, 0.9639], ["N", "4e", 0.1978, 0.6428, 0.9025], ["N", "4e", 0.1998, 0.0597, 0.3199], ["H", "4e", 0.3649, 0.6835, 0.5607], ["H", "4e", 0.3708, 0.2199, 0.8175]]}}, "values": {"formation_energy_eV_per_atom": 0.166, "energy_above_hull_meV_per_atom": 310, "cohesive_energy_eV_per_atom": 4.9, "band_gap_eV": 2.78, "gap_is_direct": false, "least_direct_gap_eV": 2.8, "density_g_per_cm3": 3.33, "volume_Å3_per_atom": 10.83, "magnetic_order": "none", "covalent_groups_of_non_metals_per_formula_unit": {"C6H4N4": 1}, "dimensions_of_bonding": 2, "is_polar": false, "nearest_neighbours_Å": {"C–H": 1.08, "C–N": 1.34, "C–C": 1.4, "Ag–N": 2.07}, "neighbours": {"Ag": "2 N at 2.07 and 2.08 Å (168° apart) and 2 Ag at 3.10 Å [2 more N at 2.89 to 2.94 Å]", "C1 and C2": "1 H at 1.08 Å, 1 N at 1.34 Å and 1 C at 1.40 Å (N–C–C 110°)", "C3": "3 C (2 at 1.40 and 1 at 1.45 Å)", "N1 and N2": "1 C at 1.34 Å, 1 N at 1.36 Å (C–N–N 108°) and 1 Ag at 2.07 to 2.08 Å", "H1 and H2": "1 C at 1.08 Å"}, "lowest_mixture_of_other_formulas": [{"formula": "C3H6N6", "space_group": "P2_1/c", "share_of_atoms": 0.625, "formation_energy_eV_per_atom": -0.23}, {"formula": "C", "share_of_atoms": 0.25}, {"formula": "Ag", "share_of_atoms": 0.125}], "energy_above_that_mixture_meV_per_atom": 310}, "measured": ["Measured at 298 K: a = 9.121 Å, b = 6.146 Å, c = 6.629 Å and β = 95.23° (Tăbăcaru et al., Inorganic Chemistry, 2012; COD 4330358). The relaxed volume is 6.4% smaller. In the measured cell, the relaxed fractional coordinates put every atom but H within 0.14 Å of its measured place, and every H within 0.28 Å. A measured place of H is often rough, above all where it was found with X-rays, which hardly see H and put it too near the atom that it is bonded to.", "Measured: volume 11.56 Å³/atom (298 K, diffraction)."], "notes_on_the_results": {"notes": ["DFT reaches this structure both by itself and after a learned potential has taken the relaxation's first steps. No distortion of lower symmetry was looked for, except any that an order of spins or orbitals brings, so the crystal may be unstable against one.", "Its volume ends 6% smaller than in the measured structure from which it began. The calculation leaves out thermal and zero-point expansion.", "The strongest bonds, judged by their lengths, form layers, and the shortest contact between those is C–H at 2.56 Å. Between atoms other than H it is C–N at 3.15 Å.", "The relaxed crystal is itself among the listed phases, and the Materials Project or the COD lists a sample in its space group.", "No moments survive from a start with parallel spins.", "The band gap is indirect, from Γ to a point near k = (0.29, 0, −0.07). At their nearest, the two edges' k-points lie 0.20 Å⁻¹ apart. The least direct gap lies at Γ. Here k is in the reciprocal axes of the conventional cell."]}, "run_times": {"relaxation_and_ground_state": ["The learned potential PET-MAD, first guess at the structure, which DFT may not use (32 atoms): 27 s on 4 vCPUs (Intel Xeon).", "r²SCAN+rVV10 single point, 3 runs (32 atoms): from 9 s (24 k-points, spin-polarised) to 11 s (120 k-points) on 16 vCPUs (AMD EPYC), summing to 30 s.", "r²SCAN+rVV10 relaxation, 3 runs (32 atoms): from 7 s (24 k-points, 2 steps) to 22 s (24 k-points, 11 steps) on 16 vCPUs (AMD EPYC), summing to 39 s.", "r²SCAN+rVV10 single point with band energies, 3 runs (32 atoms, 24 k-points): from 10 s (bands at 10 k-points) to 16 s (bands at 85 k-points) on 16 vCPUs (AMD EPYC), summing to 37 s.", "Together these used 30 vCPU-minutes."]}}